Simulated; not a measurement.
{"material": "Pd on GaAs(001)", "family": "semiconductors under one contact", "design": {"semiconductor": "GaAs", "face": "(001)", "contact": "Pd"}, "name": "Pd on GaAs(001)", "semiconductor": "GaAs", "semiconductor_face": "(001)", "contact": "Pd", "contact_structure": "fcc", "contact_space_group": "Fm-3m", "spin": "none, so any magnetic order is left out", "terminating_element": null, "segregated_element": null, "method": "Periodic cells of alternating semiconductor and contact, each with two interfaces and its own orientation of the contact, which takes the strain. The learned potential PET-MAD chose each cell's endings and arrangement. Our DFT code then relaxed all but the semiconductor's middle in r²SCAN (PAW, 480 eV). A barrier joins r²SCAN's Fermi level to the bulk's HSE06 band edges through the electrostatic potential in that middle, with spin–orbit coupling in the valence edge. It and the interface energy are means of the cell's two interfaces. The interface energy is against the bulk semiconductor and the strained contact, whose strain energy is the learned potential's, at the chemical potentials given, and against the pure element for any added atoms. A relaxation has settled once its forces are under 0.12 eV/Å and the next step promises under 0.03 eV, or once they are under 0.35 eV/Å and two steps have gained under 0.03 eV.", "check_against_measurements": {"summary": "The calculated electron barriers were compared with 84 published values, for cleanly laid metals and a few silicides on 16 semiconductors, and their difference between two semiconductors under one contact was 0.42 eV off (root mean square), or 0.38 eV without two partly finished cases. Diamond, SiC, GaN and ZnO were then set aside, as their barriers had been 0.6 to 1.2 eV off in separate checks of changing the contact, and on the other eleven it was 0.30 eV off, against 0.58 eV for predicting none, with barriers that were 0.16 eV too low on average, and nearly 0.4 eV on ZnS, ZnTe and CdTe. The difference between two contacts on one III–V crystal was worse than predicting none, and so was that between two nitrides or other such compounds on Si or Ge. On Ge, counting a later comparison, six of the seven contacts that were calculated under 0.35 eV measure 0.49 to 0.60. The ordered alloys, InAs, GaSb, AlSb, AlP, BP, BAs, BeTe, CdSe, the polar faces of CdS, compound contacts on any of these but Si and Ge, hole barriers, interface energies and the effect of changing the face are unchecked.", "properties": {"electron barrier": {"bar": "missed, with an error in a change of 0.42 eV, against a bar of 0.40 and 1.50 for predicting no change, once two partly finished cases are counted", "least_change_taken_as_resolved": "0.45 eV"}}, "failed": {"a barrier's change between two contacts on one III–V crystal": "an error in a change of 0.22 eV, against a bar of 0.40 and 0.17 for predicting no change", "a barrier's change between two nitrides or other such compounds on Si or Ge": "an error in a change of 0.36 eV, against a bar of 0.40 and 0.26 for predicting no change"}}, "notes": ["arsenic's chemical potential is against its layers as r²SCAN relaxed them, which lie much further apart than in grey arsenic", "every interface is clean and at 0 K; the search lets the outer 3 to 4 Å of each crystal mix, which for a reactive metal can take up most or all of the contact, as that may be only 11 Å thick", "the search is short and can miss the lowest arrangement, and the barriers have no image lowering or band bending", "the k-mesh is shifted to leave out the zone's centre, so states at a band's very edge aren't sampled; a negative barrier means that the Fermi level lies in the band, and its size is rough", "VASP supplied the band edges' small steps from the k-mesh to the true extrema, and the spin–orbit shift"], "caution": "Some of these results are doubtful; see the notes after them.", "electron_barrier_eV": 0.72, "hole_barrier_eV": 0.51, "hse06_band_gap_eV": 1.23, "interface_energy_J_per_m2": -1.18, "values_are": "means over the cells", "cells_without_a_result": 0, "barrier_standard_error_eV": 0.07, "barrier_standard_error_is": "from the 0.14 eV by which such a contact's cells usually scatter", "chemical_potentials_against_the_elements_eV": {"Ga": -0.45, "As": -0.45, "Pd": 0.0}, "cells": [{"contact_face": "(110)", "contact_strains_percent": [2.6, -3.3], "area_angstrom2": 64.3, "formula": "As36Ga37Pd54", "electron_barrier_eV": 0.73, "hole_barrier_eV": 0.49, "interface_energy_J_per_m2": -1.25, "rough_electron_barriers_at_the_semiconductors_upper_and_lower_faces_from_the_field_in_its_middle_eV": [0.68, 0.79], "k_mesh": [4, 4, 1], "largest_force_eV_per_angstrom": 0.075, "relaxation_settled": true, "thickest_mixed_layer_angstrom": 5.0, "contact_atoms": 54, "contact_atoms_over_3.6_angstrom_from_the_semiconductors": 7, "structure_from_the_learned_potential": {"lattice_angstrom": [[8.019, 0.0, 0.0], [0.0, 8.019, 0.0], [-1.143, -2.608, 36.942]], "species": ["Pd", "Pd", "Pd", "Pd", "Pd", "Pd", "As", "Ga", "Ga", "Ga", "Pd", "Pd", "Ga", "Pd", "Pd", "Pd", "Pd", "Pd", "As", "Pd", "As", "Pd", "As", "Ga", "Pd", "Pd", "Pd", "Ga", "Ga", "Ga", "As", "As", "As", "As", "Ga", "Ga", "Ga", "Ga", "As", "As", "As", "As", "Ga", "Ga", "Ga", "Ga", "As", "As", "As", "As", "Ga", "Ga", "Ga", "Ga", "As", "As", "As", "As", "Ga", "Ga", "Ga", "Ga", "As", "As", "As", "As", "Ga", "Ga", "Ga", "Ga", "As", "As", "As", "As", "Ga", "Ga", "Ga", "Ga", "As", "As", "As", "As", "Ga", "Ga", "Ga", "Pd", "Pd", "Pd", "Pd", "Pd", "As", "As", "Pd", "Pd", "Pd", "Pd", "Ga", "Pd", "Pd", "Pd", "Ga", "As", "As", "Pd", "Pd", "Pd", "Pd", "Pd", "Pd", "Pd", "Pd", "Pd", "Pd", "Pd", "Pd", "Pd", "Pd", "Pd", "Pd", "Pd", "Pd", "Pd", "Pd", "Pd", "Pd", "Pd", "Pd"], "cartesian_positions_angstrom": [[1.672, 6.642, -16.137], [1.795, 1.231, -16.186], [5.683, 1.325, -16.085], [5.685, 6.735, -15.988], [1.65, 3.94, -16.004], [5.702, 4.002, -15.955], [3.668, 5.702, -15.168], [7.84, 2.284, -15.265], [3.669, 2.403, -15.079], [7.689, 5.564, -14.981], [0.097, 7.967, -14.199], [3.353, 7.978, -14.068], [5.755, 0.901, -13.653], [1.813, 5.315, -13.474], [7.03, 3.689, -13.502], [4.338, 4.113, -13.409], [1.789, 2.397, -13.341], [5.851, 6.451, -13.147], [1.605, 0.15, -12.212], [7.399, 1.375, -11.794], [0.518, 3.784, -11.631], [0.149, 6.262, -11.563], [3.922, 5.825, -11.529], [3.843, 2.642, -11.505], [4.656, 0.319, -11.418], [5.905, 4.194, -11.01], [1.76, 2.052, -10.306], [6.24, 6.522, -10.133], [1.881, 6.026, -9.816], [6.063, 1.918, -9.78], [2.014, 0.146, -8.637], [2.03, 3.89, -8.629], [6.011, 4.091, -8.512], [6.011, 0.021, -8.288], [0.056, 3.991, -7.152], [3.985, 3.986, -7.133], [0.12, 0.008, -7.051], [3.896, 0.002, -7.053], [3.986, 5.991, -5.684], [4.003, 2.013, -5.664], [8.041, 5.989, -5.689], [8.029, 2.022, -5.669], [6.015, 2.005, -4.253], [6.015, 6.015, -4.253], [2.005, 2.005, -4.253], [2.005, 6.015, -4.253], [6.015, 4.01, -2.835], [6.015, 0.0, -2.835], [2.005, 4.01, -2.835], [2.005, 0.0, -2.835], [0.0, 0.0, -1.418], [0.0, 4.01, -1.418], [4.01, 0.0, -1.418], [4.01, 4.01, -1.418], [0.0, 2.005, 0.0], [0.0, 6.015, 0.0], [4.01, 2.005, 0.0], [4.01, 6.015, 0.0], [2.005, 6.015, 1.418], [2.005, 2.005, 1.418], [6.015, 6.015, 1.418], [6.015, 2.005, 1.418], [2.005, 0.0, 2.835], [2.005, 4.01, 2.835], [6.015, 0.0, 2.835], [6.015, 4.01, 2.835], [4.01, 4.01, 4.253], [4.01, 0.0, 4.253], [8.019, 4.01, 4.253], [8.019, 0.0, 4.253], [4.012, 6.016, 5.719], [4.062, 2.005, 5.656], [7.978, 6.004, 5.672], [8.041, 2.011, 5.673], [2.076, 2.076, 7.038], [1.95, 6.128, 7.075], [6.043, 1.902, 7.102], [6.026, 5.887, 7.161], [1.74, 0.157, 8.524], [5.947, 7.893, 8.536], [2.1, 4.147, 8.538], [6.133, 3.832, 8.605], [3.854, 7.624, 9.82], [0.379, 3.072, 9.912], [4.065, 3.366, 9.95], [7.793, 0.621, 9.981], [2.361, 1.531, 10.63], [2.926, 5.484, 10.804], [6.246, 6.621, 11.138], [6.398, 3.746, 11.25], [0.441, 5.504, 11.659], [6.021, 1.189, 11.676], [3.986, 7.88, 12.298], [0.968, 7.821, 12.402], [4.039, 2.812, 12.404], [0.826, 3.052, 12.497], [4.673, 5.366, 12.677], [2.28, 5.386, 13.532], [6.954, 5.285, 13.582], [6.582, 0.152, 13.721], [6.632, 2.726, 14.035], [2.502, 2.968, 14.322], [2.496, 7.793, 14.31], [0.644, 1.395, 15.034], [4.639, 4.076, 14.972], [4.448, 1.39, 15.004], [4.586, 6.705, 14.999], [0.504, 6.742, 15.256], [0.538, 4.054, 15.332], [6.515, 5.4, 16.572], [2.616, 5.401, 16.561], [6.518, 0.06, 16.501], [2.568, 0.052, 16.682], [6.522, 2.707, 16.572], [2.591, 2.735, 16.702], [4.578, 6.724, 17.968], [0.528, 6.713, 17.987], [4.574, 1.386, 18.002], [0.515, 1.389, 17.987], [4.591, 4.064, 18.009], [0.512, 4.065, 18.042], [2.563, 0.044, 19.379], [6.551, 0.05, 19.29], [2.56, 2.69, 19.407], [6.528, 2.718, 19.431], [2.595, 5.378, 19.346], [6.538, 5.394, 19.473]]}, "structure_relaxed_in_r2scan": {"lattice_angstrom": [[8.019, 0.0, 0.0], [0.0, 8.019, 0.0], [-1.117, -2.621, 36.978]], "species": ["Pd", "Pd", "Pd", "Pd", "Pd", "Pd", "As", "Ga", "Ga", "Ga", "Pd", "Pd", "Ga", "Pd", "Pd", "Pd", "Pd", "Pd", "As", "Pd", "As", "Pd", "As", "Ga", "Pd", "Pd", "Pd", "Ga", "Ga", "Ga", "As", "As", "As", "As", "Ga", "Ga", "Ga", "Ga", "As", "As", "As", "As", "Ga", "Ga", "Ga", "Ga", "As", "As", "As", "As", "Ga", "Ga", "Ga", "Ga", "As", "As", "As", "As", "Ga", "Ga", "Ga", "Ga", "As", "As", "As", "As", "Ga", "Ga", "Ga", "Ga", "As", "As", "As", "As", "Ga", "Ga", "Ga", "Ga", "As", "As", "As", "As", "Ga", "Ga", "Ga", "Pd", "Pd", "Pd", "Pd", "Pd", "As", "As", "Pd", "Pd", "Pd", "Pd", "Ga", "Pd", "Pd", "Pd", "Ga", "As", "As", "Pd", "Pd", "Pd", "Pd", "Pd", "Pd", "Pd", "Pd", "Pd", "Pd", "Pd", "Pd", "Pd", "Pd", "Pd", "Pd", "Pd", "Pd", "Pd", "Pd", "Pd", "Pd", "Pd", "Pd"], "cartesian_positions_angstrom": [[1.641, 6.678, -16.169], [1.777, 1.264, -16.193], [5.693, 1.35, -16.1], [5.638, 6.769, -15.957], [1.676, 3.964, -16.033], [5.668, 4.031, -15.946], [3.604, 5.69, -15.203], [7.826, 2.342, -15.267], [3.688, 2.436, -15.102], [7.654, 5.582, -15.063], [0.101, 7.993, -14.25], [3.347, 8.021, -14.134], [5.773, 0.796, -13.711], [1.668, 5.304, -13.547], [7.015, 3.753, -13.504], [4.265, 4.19, -13.371], [1.811, 2.398, -13.346], [5.947, 6.414, -13.094], [1.604, 0.151, -12.235], [7.39, 1.381, -11.83], [0.527, 3.798, -11.64], [0.198, 6.283, -11.472], [4.008, 5.855, -11.442], [3.832, 2.649, -11.525], [4.618, 0.337, -11.481], [5.909, 4.105, -10.998], [1.759, 2.052, -10.311], [6.194, 6.45, -10.108], [1.976, 6.023, -9.79], [6.03, 1.882, -9.802], [2.052, 0.156, -8.629], [2.026, 3.881, -8.62], [6.01, 4.062, -8.492], [6.035, 0.003, -8.299], [0.058, 3.985, -7.151], [3.978, 3.986, -7.13], [0.145, 0.007, -7.068], [3.918, 0.011, -7.051], [3.988, 5.993, -5.682], [4.008, 2.019, -5.654], [8.041, 5.99, -5.69], [8.031, 2.017, -5.668], [6.015, 2.005, -4.253], [6.015, 6.015, -4.253], [2.005, 2.005, -4.253], [2.005, 6.015, -4.253], [6.015, 4.01, -2.835], [6.015, 0.0, -2.835], [2.005, 4.01, -2.835], [2.005, 0.0, -2.835], [0.0, 0.0, -1.418], [0.0, 4.01, -1.418], [4.01, 0.0, -1.418], [4.01, 4.01, -1.418], [0.0, 2.005, 0.0], [0.0, 6.015, 0.0], [4.01, 2.005, 0.0], [4.01, 6.015, 0.0], [2.005, 6.015, 1.418], [2.005, 2.005, 1.418], [6.015, 6.015, 1.418], [6.015, 2.005, 1.418], [2.005, 0.0, 2.835], [2.005, 4.01, 2.835], [6.015, 0.0, 2.835], [6.015, 4.01, 2.835], [4.01, 4.01, 4.253], [4.01, 0.0, 4.253], [8.019, 4.01, 4.253], [8.019, 0.0, 4.253], [3.998, 6.022, 5.708], [4.063, 2.004, 5.656], [7.964, 6.008, 5.666], [8.04, 2.013, 5.669], [2.074, 2.064, 7.05], [1.932, 6.151, 7.071], [6.046, 1.886, 7.111], [6.007, 5.893, 7.163], [1.721, 0.159, 8.539], [5.926, 7.885, 8.549], [2.095, 4.17, 8.517], [6.118, 3.838, 8.579], [3.833, 7.622, 9.808], [0.388, 3.15, 9.916], [4.065, 3.406, 9.942], [7.763, 0.682, 9.985], [2.344, 1.57, 10.602], [2.876, 5.483, 10.772], [6.316, 6.639, 11.184], [6.391, 3.737, 11.225], [0.44, 5.5, 11.733], [6.004, 1.188, 11.705], [3.974, 7.855, 12.276], [1.01, 7.834, 12.415], [4.021, 2.787, 12.391], [0.818, 2.993, 12.508], [4.666, 5.349, 12.611], [2.306, 5.372, 13.508], [6.908, 5.26, 13.6], [6.62, 0.166, 13.733], [6.643, 2.717, 14.111], [2.515, 2.979, 14.338], [2.52, 7.748, 14.348], [0.688, 1.38, 15.049], [4.644, 4.059, 14.988], [4.446, 1.363, 14.984], [4.612, 6.676, 14.983], [0.509, 6.719, 15.248], [0.547, 4.046, 15.324], [6.525, 5.389, 16.573], [2.628, 5.382, 16.587], [6.526, 0.056, 16.513], [2.585, 0.028, 16.7], [6.534, 2.697, 16.609], [2.604, 2.718, 16.71], [4.596, 6.72, 17.982], [0.533, 6.706, 18.0], [4.595, 1.375, 18.027], [0.524, 1.374, 18.013], [4.598, 4.052, 18.032], [0.526, 4.046, 18.046], [2.579, 0.041, 19.392], [6.57, 0.036, 19.314], [2.579, 2.699, 19.406], [6.526, 2.71, 19.439], [2.606, 5.384, 19.374], [6.546, 5.382, 19.476]]}}, {"contact_face": "(100)", "contact_strains_percent": [2.6, 2.6], "area_angstrom2": 80.4, "formula": "As45Ga41Pd70", "electron_barrier_eV": 0.74, "hole_barrier_eV": 0.48, "interface_energy_J_per_m2": -1.15, "k_mesh": [4, 4, 1], "largest_force_eV_per_angstrom": 0.053, "relaxation_settled": true, "thickest_mixed_layer_angstrom": 5.0, "contact_atoms": 70, "contact_atoms_over_3.6_angstrom_from_the_semiconductors": 7, "structure_from_the_learned_potential": {"lattice_angstrom": [[4.01, 8.019, 0.0], [-8.019, 4.01, 0.0], [-1.655, -1.538, 36.214]], "species": ["As", "As", "As", "Pd", "Pd", "Pd", "Pd", "Pd", "Pd", "Pd", "Pd", "Ga", "Pd", "Pd", "As", "Pd", "Ga", "Ga", "Ga", "As", "Pd", "Pd", "Pd", "Pd", "Pd", "Pd", "Pd", "Pd", "Ga", "Ga", "As", "As", "As", "As", "As", "Ga", "Ga", "Ga", "Ga", "Ga", "As", "As", "As", "As", "As", "Ga", "Ga", "Ga", "Ga", "Ga", "As", "As", "As", "As", "As", "Ga", "Ga", "Ga", "Ga", "Ga", "As", "As", "As", "As", "As", "Ga", "Ga", "Ga", "Ga", "Ga", "As", "As", "As", "As", "As", "Ga", "Ga", "Ga", "Ga", "Ga", "As", "As", "As", "As", "As", "Ga", "Ga", "Ga", "Ga", "Ga", "As", "As", "As", "As", "As", "Ga", "Pd", "Ga", "Pd", "Pd", "Pd", "Pd", "Pd", "Pd", "Ga", "Ga", "Pd", "Pd", "Pd", "As", "As", "Pd", "Pd", "Pd", "As", "Pd", "Pd", "Pd", "Pd", "Pd", "Pd", "Pd", "Pd", "As", "As", "Ga", "Pd", "Pd", "Pd", "Pd", "Pd", "Pd", "Pd", "Pd", "Pd", "Pd", "Pd", "Pd", "Pd", "Pd", "Pd", "Pd", "Pd", "Pd", "Pd", "Pd", "Pd", "Pd", "Pd", "Pd", "Pd", "Pd", "Pd", "Pd", "Pd", "Pd"], "cartesian_positions_angstrom": [[-5.226, 8.201, -14.745], [3.578, 7.38, -14.53], [0.142, 7.56, -14.558], [-2.4, 7.934, -14.249], [-0.245, 2.007, -14.1], [-5.619, 5.494, -14.163], [0.166, 4.91, -14.12], [-1.988, 10.779, -14.068], [-3.181, 2.482, -14.015], [-2.818, 5.183, -14.022], [2.013, 8.394, -12.68], [-1.268, 3.658, -12.602], [-5.906, 7.769, -12.438], [-4.093, 10.434, -12.178], [-4.366, 5.815, -12.168], [-1.239, 6.483, -12.176], [-1.952, 9.028, -12.149], [1.295, 6.07, -12.074], [0.296, 1.077, -11.788], [-3.619, 2.034, -11.63], [-5.623, 3.668, -11.392], [-2.919, 4.383, -10.874], [-3.521, 7.624, -10.726], [0.398, 7.809, -10.43], [0.082, 4.391, -10.555], [-1.572, 1.952, -10.158], [-6.139, 6.136, -10.124], [2.538, 5.79, -9.874], [-3.036, 10.168, -9.79], [-1.546, 6.181, -9.687], [2.16, 7.94, -8.661], [-6.005, 4.169, -8.662], [-1.934, 3.846, -8.519], [-6.043, 7.924, -8.477], [-2.03, 8.218, -8.432], [-4.02, 3.974, -7.177], [0.157, 8.053, -7.144], [-7.942, 4.042, -7.107], [-4.031, 7.977, -7.022], [0.015, 4.009, -7.025], [-3.998, 2.011, -5.699], [-4.012, 5.951, -5.681], [-4.012, 10.036, -5.677], [-0.004, 1.997, -5.65], [0.001, 6.05, -5.691], [2.005, 6.015, -4.253], [-2.005, 2.005, -4.253], [-2.005, 6.015, -4.253], [-2.005, 10.024, -4.253], [-6.015, 6.015, -4.253], [2.005, 8.019, -2.835], [-2.005, 4.01, -2.835], [-2.005, 8.019, -2.835], [-6.015, 4.01, -2.835], [2.005, 4.01, -2.835], [-4.01, 8.019, -1.418], [4.01, 8.019, -1.418], [0.0, 4.01, -1.418], [0.0, 8.019, -1.418], [-4.01, 4.01, -1.418], [-4.01, 10.024, 0.0], [0.0, 2.005, 0.0], [0.0, 6.015, 0.0], [-4.01, 2.005, 0.0], [-4.01, 6.015, 0.0], [-2.005, 6.015, 1.418], [-2.005, 10.024, 1.418], [-6.015, 6.015, 1.418], [2.005, 6.015, 1.418], [-2.005, 2.005, 1.418], [-2.005, 8.019, 2.835], [-6.015, 4.01, 2.835], [2.005, 4.01, 2.835], [2.005, 8.019, 2.835], [-2.005, 4.01, 2.835], [0.0, 4.01, 4.253], [0.0, 8.019, 4.253], [-4.01, 4.01, 4.253], [-4.01, 8.019, 4.253], [0.0, 0.0, 4.253], [-0.005, 6.015, 5.679], [-4.026, 2.004, 5.686], [-4.024, 6.019, 5.681], [-3.993, 10.023, 5.657], [0.024, 2.0, 5.685], [2.024, 6.095, 7.043], [-1.987, 2.088, 7.063], [-2.016, 6.083, 7.088], [-6.009, 5.967, 7.151], [-2.031, 10.118, 7.123], [-5.945, 8.074, 8.448], [-2.31, 4.056, 8.5], [2.196, 8.071, 8.526], [-1.961, 8.079, 8.546], [-6.041, 3.996, 8.699], [-0.018, 4.829, 9.765], [-3.969, 7.977, 9.865], [0.152, 8.853, 9.83], [-4.135, 3.363, 10.12], [0.036, 0.335, 10.12], [-6.561, 6.769, 10.529], [-1.425, 2.819, 10.467], [1.467, 6.846, 10.795], [-1.43, 6.787, 10.738], [-4.025, 10.131, 10.983], [-4.237, 6.383, 11.694], [-0.111, 4.59, 12.26], [-5.429, 8.554, 12.295], [-6.054, 4.64, 12.262], [-1.027, 10.411, 12.269], [-0.218, 1.976, 12.372], [-2.83, 4.558, 12.279], [1.197, 9.328, 12.306], [-2.728, 8.58, 12.483], [0.022, 7.028, 12.761], [-4.62, 11.56, 13.025], [-4.058, 6.51, 14.174], [-6.802, 6.844, 14.184], [-1.598, 3.073, 14.255], [-0.718, 8.8, 14.307], [-4.394, 3.617, 14.3], [-1.404, 5.949, 14.34], [1.442, 5.802, 14.327], [-6.864, 4.213, 14.774], [-3.657, 8.966, 14.748], [1.835, 8.528, 14.789], [-5.308, 8.076, 16.234], [-5.488, 5.336, 16.323], [-2.02, 10.39, 16.194], [-2.424, 7.587, 16.296], [-0.053, 4.411, 16.251], [-0.344, 1.616, 16.223], [-4.756, 10.862, 16.07], [-2.81, 4.796, 16.291], [-3.241, 2.073, 16.312], [0.32, 7.221, 16.324], [-6.829, 6.881, 18.185], [-7.208, 4.018, 18.125], [-3.606, 9.243, 18.167], [-3.987, 6.458, 18.243], [-1.61, 3.227, 18.182], [1.989, 8.44, 18.132], [1.602, 5.672, 18.148], [-4.44, 3.6, 18.196], [-0.805, 8.84, 18.22], [-1.205, 6.019, 18.235], [-0.48, 1.631, 20.05], [-4.756, 10.898, 20.014], [-5.224, 8.069, 20.127], [-5.64, 5.168, 20.06], [-3.24, 2.028, 20.162], [0.4, 7.252, 20.237], [0.066, 4.516, 20.176], [-1.995, 10.431, 20.132], [-2.383, 7.704, 20.144], [-2.844, 4.751, 20.092]]}, "structure_relaxed_in_r2scan": {"lattice_angstrom": [[4.01, 8.019, 0.0], [-8.019, 4.01, 0.0], [-1.679, -1.534, 36.222]], "species": ["As", "As", "As", "Pd", "Pd", "Pd", "Pd", "Pd", "Pd", "Pd", "Pd", "Ga", "Pd", "Pd", "As", "Pd", "Ga", "Ga", "Ga", "As", "Pd", "Pd", "Pd", "Pd", "Pd", "Pd", "Pd", "Pd", "Ga", "Ga", "As", "As", "As", "As", "As", "Ga", "Ga", "Ga", "Ga", "Ga", "As", "As", "As", "As", "As", "Ga", "Ga", "Ga", "Ga", "Ga", "As", "As", "As", "As", "As", "Ga", "Ga", "Ga", "Ga", "Ga", "As", "As", "As", "As", "As", "Ga", "Ga", "Ga", "Ga", "Ga", "As", "As", "As", "As", "As", "Ga", "Ga", "Ga", "Ga", "Ga", "As", "As", "As", "As", "As", "Ga", "Ga", "Ga", "Ga", "Ga", "As", "As", "As", "As", "As", "Ga", "Pd", "Ga", "Pd", "Pd", "Pd", "Pd", "Pd", "Pd", "Ga", "Ga", "Pd", "Pd", "Pd", "As", "As", "Pd", "Pd", "Pd", "As", "Pd", "Pd", "Pd", "Pd", "Pd", "Pd", "Pd", "Pd", "As", "As", "Ga", "Pd", "Pd", "Pd", "Pd", "Pd", "Pd", "Pd", "Pd", "Pd", "Pd", "Pd", "Pd", "Pd", "Pd", "Pd", "Pd", "Pd", "Pd", "Pd", "Pd", "Pd", "Pd", "Pd", "Pd", "Pd", "Pd", "Pd", "Pd", "Pd", "Pd"], "cartesian_positions_angstrom": [[-5.183, 8.19, -14.766], [3.625, 7.41, -14.513], [0.17, 7.587, -14.593], [-2.4, 7.923, -14.263], [-0.221, 2.016, -14.084], [-5.582, 5.497, -14.145], [0.18, 4.894, -14.102], [-1.94, 10.762, -14.032], [-3.145, 2.438, -14.058], [-2.799, 5.158, -14.051], [2.036, 8.384, -12.679], [-1.296, 3.642, -12.62], [-5.853, 7.783, -12.45], [-4.09, 10.399, -12.189], [-4.31, 5.822, -12.159], [-1.269, 6.467, -12.164], [-1.945, 9.002, -12.147], [1.277, 6.073, -12.061], [0.285, 1.083, -11.752], [-3.67, 2.093, -11.697], [-5.634, 3.722, -11.334], [-2.895, 4.362, -10.856], [-3.533, 7.669, -10.696], [0.364, 7.851, -10.469], [0.07, 4.379, -10.568], [-1.602, 1.921, -10.139], [-6.085, 6.164, -10.106], [2.502, 5.784, -9.868], [-3.051, 10.166, -9.807], [-1.534, 6.185, -9.67], [2.127, 7.936, -8.638], [-6.023, 4.173, -8.644], [-1.928, 3.862, -8.525], [-6.062, 7.92, -8.463], [-2.028, 8.223, -8.419], [-4.026, 3.966, -7.195], [0.157, 8.061, -7.129], [-7.972, 4.045, -7.108], [-4.038, 7.971, -7.023], [0.009, 4.004, -7.018], [-4.002, 2.02, -5.683], [-4.011, 5.94, -5.682], [-4.011, 10.038, -5.678], [-0.008, 1.994, -5.638], [-0.001, 6.052, -5.686], [2.005, 6.015, -4.253], [-2.005, 2.005, -4.253], [-2.005, 6.015, -4.253], [-2.005, 10.024, -4.253], [-6.015, 6.015, -4.253], [2.005, 8.019, -2.835], [-2.005, 4.01, -2.835], [-2.005, 8.019, -2.835], [-6.015, 4.01, -2.835], [2.005, 4.01, -2.835], [-4.01, 8.019, -1.418], [4.01, 8.019, -1.418], [0.0, 4.01, -1.418], [0.0, 8.019, -1.418], [-4.01, 4.01, -1.418], [-4.01, 10.024, 0.0], [0.0, 2.005, 0.0], [0.0, 6.015, 0.0], [-4.01, 2.005, 0.0], [-4.01, 6.015, 0.0], [-2.005, 6.015, 1.418], [-2.005, 10.024, 1.418], [-6.015, 6.015, 1.418], [2.005, 6.015, 1.418], [-2.005, 2.005, 1.418], [-2.005, 8.019, 2.835], [-6.015, 4.01, 2.835], [2.005, 4.01, 2.835], [2.005, 8.019, 2.835], [-2.005, 4.01, 2.835], [0.0, 4.01, 4.253], [0.0, 8.019, 4.253], [-4.01, 4.01, 4.253], [-4.01, 8.019, 4.253], [0.0, 0.0, 4.253], [-0.001, 6.016, 5.676], [-4.04, 2.004, 5.679], [-4.02, 6.024, 5.672], [-3.992, 10.021, 5.651], [0.012, 2.002, 5.673], [2.034, 6.097, 7.049], [-2.006, 2.092, 7.062], [-2.012, 6.084, 7.095], [-6.017, 5.974, 7.131], [-2.037, 10.119, 7.13], [-5.943, 8.06, 8.432], [-2.331, 4.058, 8.483], [2.185, 8.071, 8.507], [-1.941, 8.075, 8.543], [-6.046, 4.021, 8.677], [-0.018, 4.824, 9.744], [-3.96, 7.941, 9.856], [0.151, 8.887, 9.82], [-4.14, 3.403, 10.109], [0.018, 0.338, 10.106], [-6.568, 6.783, 10.524], [-1.405, 2.849, 10.451], [1.436, 6.842, 10.752], [-1.447, 6.768, 10.757], [-4.022, 10.122, 10.965], [-4.264, 6.386, 11.717], [-0.096, 4.596, 12.236], [-5.414, 8.568, 12.289], [-6.067, 4.619, 12.222], [-0.97, 10.406, 12.256], [-0.242, 2.004, 12.394], [-2.825, 4.575, 12.269], [1.222, 9.286, 12.301], [-2.713, 8.589, 12.489], [0.062, 7.01, 12.785], [-4.626, 11.536, 13.023], [-4.043, 6.501, 14.187], [-6.796, 6.856, 14.199], [-1.616, 3.059, 14.256], [-0.719, 8.797, 14.309], [-4.394, 3.648, 14.288], [-1.387, 5.933, 14.342], [1.464, 5.784, 14.344], [-6.855, 4.219, 14.764], [-3.674, 8.956, 14.764], [1.845, 8.532, 14.819], [-5.31, 8.061, 16.251], [-5.482, 5.313, 16.336], [-2.01, 10.373, 16.204], [-2.433, 7.569, 16.314], [-0.044, 4.405, 16.235], [-0.325, 1.612, 16.229], [-4.734, 10.863, 16.086], [-2.801, 4.793, 16.29], [-3.242, 2.079, 16.316], [0.327, 7.226, 16.319], [-6.827, 6.885, 18.202], [-7.203, 3.999, 18.13], [-3.61, 9.237, 18.171], [-4.009, 6.444, 18.256], [-1.605, 3.218, 18.178], [2.001, 8.439, 18.131], [1.605, 5.672, 18.158], [-4.433, 3.589, 18.209], [-0.8, 8.83, 18.23], [-1.197, 6.008, 18.229], [-0.476, 1.627, 20.052], [-4.733, 10.905, 20.036], [-5.236, 8.086, 20.147], [-5.64, 5.155, 20.066], [-3.24, 2.024, 20.168], [0.425, 7.234, 20.214], [0.048, 4.492, 20.17], [-2.013, 10.421, 20.136], [-2.407, 7.704, 20.133], [-2.832, 4.749, 20.091]]}}, {"contact_face": "(111)", "contact_strains_percent": [0.5, -3.3], "area_angstrom2": 96.5, "formula": "As52Ga56Pd92", "electron_barrier_eV": 0.75, "hole_barrier_eV": 0.48, "interface_energy_J_per_m2": -1.19, "rough_electron_barriers_at_the_semiconductors_upper_and_lower_faces_from_the_field_in_its_middle_eV": [0.59, 0.9], "k_mesh": [4, 2, 1], "largest_force_eV_per_angstrom": 0.042, "relaxation_settled": true, "thickest_mixed_layer_angstrom": 6.0, "contact_atoms": 92, "contact_atoms_over_3.6_angstrom_from_the_semiconductors": 21, "structure_from_the_learned_potential": {"lattice_angstrom": [[-8.019, 0.0, 0.0], [-4.01, -12.029, 0.0], [1.104, -2.055, 38.537]], "species": ["Ga", "Pd", "Pd", "Pd", "Pd", "Pd", "Pd", "Pd", "Pd", "Pd", "Pd", "Pd", "Pd", "Pd", "Pd", "As", "As", "Ga", "Ga", "As", "As", "Pd", "Pd", "Pd", "Pd", "Pd", "Pd", "Pd", "Pd", "Pd", "Ga", "Ga", "Pd", "Pd", "Pd", "Ga", "Pd", "Pd", "Pd", "Pd", "Ga", "Pd", "As", "As", "As", "As", "As", "As", "Ga", "Ga", "Ga", "Ga", "Ga", "Ga", "As", "As", "As", "As", "As", "As", "Ga", "Ga", "Ga", "Ga", "Ga", "Ga", "As", "As", "As", "As", "As", "As", "Ga", "Ga", "Ga", "Ga", "Ga", "Ga", "As", "As", "As", "As", "As", "As", "Ga", "Ga", "Ga", "Ga", "Ga", "Ga", "As", "As", "As", "As", "As", "As", "Ga", "Ga", "Ga", "Ga", "Ga", "Ga", "As", "As", "As", "As", "As", "As", "Ga", "Ga", "Ga", "Ga", "Ga", "Ga", "As", "As", "As", "As", "As", "As", "As", "Ga", "Ga", "Ga", "Ga", "Ga", "Pd", "As", "Pd", "Pd", "Pd", "Pd", "As", "Pd", "Pd", "As", "Ga", "Pd", "Pd", "Pd", "As", "Pd", "Pd", "Ga", "Pd", "Pd", "Pd", "Ga", "Pd", "Pd", "Ga", "Ga", "Pd", "As", "Ga", "Pd", "Pd", "Pd", "Pd", "Pd", "Pd", "Pd", "Pd", "Pd", "Pd", "Pd", "Pd", "Pd", "Ga", "Ga", "Pd", "Pd", "Pd", "Pd", "Pd", "Pd", "Pd", "Pd", "Pd", "Pd", "Pd", "Pd", "Pd", "Pd", "Pd", "Pd", "Pd", "Pd", "Pd", "Pd", "Pd", "Pd", "Pd", "Pd", "Pd", "Pd", "Pd", "Pd", "Pd", "Pd"], "cartesian_positions_angstrom": [[-4.595, -0.315, -15.284], [-1.887, -0.355, -15.132], [-3.277, -7.562, -15.07], [-5.944, -2.511, -15.122], [-6.005, -7.476, -15.05], [-4.52, -5.069, -15.12], [-10.08, -10.138, -15.084], [-8.61, -2.702, -15.059], [-7.35, -10.026, -15.006], [-7.165, -5.029, -14.981], [-3.274, -2.624, -15.056], [-1.822, -5.157, -14.991], [-4.688, -9.924, -14.917], [-8.649, -7.615, -14.772], [-6.342, -0.264, -13.336], [-4.743, -11.674, -13.195], [-4.689, -7.927, -13.109], [-3.122, -4.277, -13.153], [-8.834, -9.617, -13.044], [-8.253, -5.776, -12.97], [-7.283, -2.51, -13.019], [-7.434, -11.859, -12.863], [-4.844, -2.567, -12.626], [-5.443, -5.432, -12.548], [-2.504, -6.738, -12.528], [-1.716, -2.111, -12.549], [-7.074, -7.822, -12.367], [-11.294, -9.804, -12.383], [-7.814, -4.064, -11.211], [-9.273, -11.452, -10.859], [-3.579, -1.356, -10.822], [-7.19, -10.055, -10.783], [-5.195, -11.486, -10.788], [-9.188, -8.58, -10.761], [-3.321, -3.911, -10.734], [-4.026, -6.301, -10.554], [-5.098, -8.687, -10.568], [-6.008, -2.05, -10.131], [-6.429, -6.122, -9.992], [-9.61, -5.969, -9.927], [-11.1, -10.026, -9.83], [-1.394, -2.099, -9.79], [-6.137, -4.035, -8.73], [-6.068, -0.15, -8.578], [-10.066, -7.919, -8.482], [-1.945, -0.12, -8.511], [-2.014, -4.049, -8.508], [-6.036, -7.932, -8.446], [-4.118, -4.001, -7.189], [-8.051, -12.032, -7.157], [-7.985, -4.019, -7.107], [-8.076, -8.068, -7.064], [-8.025, -0.025, -7.051], [-4.048, -7.948, -7.024], [-8.017, -6.031, -5.678], [-8.012, -2.032, -5.653], [-4.019, -5.945, -5.659], [-4.024, -2.012, -5.722], [-8.018, -10.068, -5.675], [-4.002, -10.011, -5.675], [-6.015, -10.024, -4.253], [-6.015, -6.015, -4.253], [-10.024, -10.024, -4.253], [-10.024, -6.015, -4.253], [-2.005, -2.005, -4.253], [-6.015, -2.005, -4.253], [-6.015, -8.019, -2.835], [-6.015, -4.01, -2.835], [-10.024, -8.019, -2.835], [-2.005, -4.01, -2.835], [-2.005, 0.0, -2.835], [-6.015, 0.0, -2.835], [-4.01, -12.029, -1.418], [-4.01, -8.019, -1.418], [-8.019, -12.029, -1.418], [-8.019, -8.019, -1.418], [-8.019, -4.01, -1.418], [-4.01, -4.01, -1.418], [-4.01, -10.024, 0.0], [-4.01, -6.015, 0.0], [-8.019, -10.024, 0.0], [-8.019, -6.015, 0.0], [-8.019, -2.005, 0.0], [-4.01, -2.005, 0.0], [-6.015, -2.005, 1.418], [-10.024, -10.024, 1.418], [-2.005, -2.005, 1.418], [-6.015, -10.024, 1.418], [-6.015, -6.015, 1.418], [-2.005, -6.015, 1.418], [-10.024, -12.029, 2.835], [-10.024, -8.019, 2.835], [-6.015, -12.029, 2.835], [-6.015, -8.019, 2.835], [-6.015, -4.01, 2.835], [-2.005, -4.01, 2.835], [-4.01, -4.01, 4.253], [-8.019, -12.029, 4.253], [-8.019, -4.01, 4.253], [-4.01, -12.029, 4.253], [-4.01, -8.019, 4.253], [-8.019, -8.019, 4.253], [-4.035, -2.01, 5.658], [-8.025, -10.012, 5.721], [-8.038, -2.017, 5.677], [-4.007, -10.013, 5.673], [-4.0, -6.016, 5.695], [-7.985, -6.02, 5.649], [-9.963, -6.049, 7.058], [-2.047, -2.09, 7.064], [-6.024, -2.054, 7.08], [-5.983, -9.977, 7.113], [-10.059, -9.972, 7.13], [-6.023, -6.012, 7.116], [-2.09, -0.047, 8.424], [-6.052, -0.022, 8.475], [-2.022, -4.096, 8.498], [-6.054, -3.998, 8.578], [-5.924, -7.982, 8.601], [-9.962, -7.96, 8.608], [-0.088, -0.12, 9.928], [-8.08, -11.788, 9.944], [-4.016, -4.369, 9.965], [-8.098, -3.71, 10.004], [-7.914, -8.154, 10.05], [-3.941, -7.469, 10.072], [-4.417, -9.972, 11.023], [-3.132, -2.486, 11.436], [-9.818, -7.128, 11.612], [-7.54, -10.059, 11.579], [-8.58, -1.9, 11.616], [-5.776, -3.002, 11.675], [-9.969, -9.642, 11.966], [-4.499, -5.83, 11.941], [-1.738, -4.371, 12.236], [-7.203, -5.077, 12.078], [-5.802, -11.747, 12.341], [-4.293, -0.585, 12.326], [-11.024, -11.854, 12.533], [-7.117, -7.492, 12.426], [-4.817, -8.284, 12.7], [-3.688, -2.944, 13.844], [-2.666, -8.044, 14.12], [-6.13, -1.659, 13.967], [-9.146, -10.563, 14.131], [-8.604, -5.911, 14.134], [-6.194, -9.944, 14.128], [-3.189, -5.395, 14.208], [-6.282, -4.19, 14.159], [-0.832, -0.826, 14.339], [-8.792, -3.368, 14.457], [-3.687, -10.473, 14.674], [-5.215, -6.868, 14.659], [-8.211, -8.35, 14.616], [-3.371, -0.471, 14.698], [-2.129, -4.648, 16.343], [-6.124, -2.297, 16.359], [-4.89, -9.151, 16.502], [-10.234, -9.473, 16.57], [-4.778, -4.795, 16.434], [-7.468, -4.713, 16.554], [-3.45, -2.248, 16.526], [-11.468, -11.924, 16.62], [-8.933, -7.067, 16.592], [-6.073, -11.741, 16.632], [-7.526, -9.445, 16.646], [-8.834, -11.888, 16.596], [-0.786, -2.25, 16.654], [-3.45, -7.066, 16.771], [-6.346, -6.991, 16.936], [-0.806, -0.664, 18.93], [-3.473, -0.678, 18.876], [-2.142, -3.095, 18.843], [-6.15, -0.712, 18.871], [-4.811, -3.093, 18.776], [-3.462, -5.491, 18.784], [-7.47, -3.081, 18.862], [-6.137, -5.458, 18.903], [-4.844, -7.873, 18.903], [-8.826, -5.479, 18.851], [-7.534, -7.897, 18.963], [-6.178, -10.275, 18.95], [-10.191, -7.922, 18.906], [-8.862, -10.32, 18.921], [-3.525, -10.304, 18.877], [-2.148, -1.529, 21.178], [-4.821, -1.554, 21.151], [-3.477, -3.935, 21.115], [-7.471, -1.512, 21.218], [-6.166, -3.88, 21.172], [-4.814, -6.308, 21.189], [-8.818, -3.937, 21.15], [-7.483, -6.324, 21.208], [-6.199, -8.73, 21.263], [-2.127, -6.339, 21.156], [-8.846, -8.769, 21.259], [-7.531, -11.146, 21.251], [-3.514, -8.749, 21.178], [-10.209, -11.167, 21.19], [-4.852, -11.15, 21.244]]}, "structure_relaxed_in_r2scan": {"lattice_angstrom": [[-8.019, 0.0, 0.0], [-4.01, -12.029, 0.0], [1.158, -2.055, 38.59]], "species": ["Ga", "Pd", "Pd", "Pd", "Pd", "Pd", "Pd", "Pd", "Pd", "Pd", "Pd", "Pd", "Pd", "Pd", "Pd", "As", "As", "Ga", "Ga", "As", "As", "Pd", "Pd", "Pd", "Pd", "Pd", "Pd", "Pd", "Pd", "Pd", "Ga", "Ga", "Pd", "Pd", "Pd", "Ga", "Pd", "Pd", "Pd", "Pd", "Ga", "Pd", "As", "As", "As", "As", "As", "As", "Ga", "Ga", "Ga", "Ga", "Ga", "Ga", "As", "As", "As", "As", "As", "As", "Ga", "Ga", "Ga", "Ga", "Ga", "Ga", "As", "As", "As", "As", "As", "As", "Ga", "Ga", "Ga", "Ga", "Ga", "Ga", "As", "As", "As", "As", "As", "As", "Ga", "Ga", "Ga", "Ga", "Ga", "Ga", "As", "As", "As", "As", "As", "As", "Ga", "Ga", "Ga", "Ga", "Ga", "Ga", "As", "As", "As", "As", "As", "As", "Ga", "Ga", "Ga", "Ga", "Ga", "Ga", "As", "As", "As", "As", "As", "As", "As", "Ga", "Ga", "Ga", "Ga", "Ga", "Pd", "As", "Pd", "Pd", "Pd", "Pd", "As", "Pd", "Pd", "As", "Ga", "Pd", "Pd", "Pd", "As", "Pd", "Pd", "Ga", "Pd", "Pd", "Pd", "Ga", "Pd", "Pd", "Ga", "Ga", "Pd", "As", "Ga", "Pd", "Pd", "Pd", "Pd", "Pd", "Pd", "Pd", "Pd", "Pd", "Pd", "Pd", "Pd", "Pd", "Ga", "Ga", "Pd", "Pd", "Pd", "Pd", "Pd", "Pd", "Pd", "Pd", "Pd", "Pd", "Pd", "Pd", "Pd", "Pd", "Pd", "Pd", "Pd", "Pd", "Pd", "Pd", "Pd", "Pd", "Pd", "Pd", "Pd", "Pd", "Pd", "Pd", "Pd", "Pd"], "cartesian_positions_angstrom": [[-4.633, -0.315, -15.357], [-1.945, -0.346, -15.184], [-3.336, -7.584, -15.121], [-5.993, -2.489, -15.158], [-6.05, -7.472, -15.087], [-4.574, -5.064, -15.146], [-10.116, -10.142, -15.147], [-8.649, -2.676, -15.104], [-7.408, -10.016, -15.057], [-7.226, -5.043, -15.0], [-3.325, -2.632, -15.067], [-1.88, -5.13, -14.973], [-4.736, -9.936, -14.948], [-8.69, -7.603, -14.844], [-6.397, -0.228, -13.403], [-4.83, -11.702, -13.22], [-4.784, -7.926, -13.127], [-3.222, -4.306, -13.121], [-8.921, -9.567, -13.111], [-8.313, -5.65, -12.938], [-7.364, -2.459, -13.065], [-7.542, -11.852, -12.923], [-4.921, -2.543, -12.646], [-5.465, -5.471, -12.558], [-2.482, -6.794, -12.633], [-1.831, -2.181, -12.584], [-7.211, -7.737, -12.355], [-11.373, -9.832, -12.455], [-7.644, -4.017, -11.199], [-9.362, -11.489, -10.875], [-3.578, -1.316, -10.88], [-7.313, -9.995, -10.948], [-5.384, -11.521, -10.825], [-9.386, -8.645, -10.786], [-3.529, -3.929, -10.685], [-3.933, -6.392, -10.631], [-5.199, -8.682, -10.614], [-5.878, -2.079, -10.045], [-6.282, -6.111, -9.965], [-9.589, -5.949, -9.996], [-11.272, -10.112, -9.915], [-1.484, -2.126, -9.815], [-6.128, -4.057, -8.668], [-6.051, -0.154, -8.562], [-9.96, -7.881, -8.5], [-1.914, -0.157, -8.495], [-2.004, -4.078, -8.517], [-5.948, -7.916, -8.408], [-4.086, -4.005, -7.187], [-8.023, -12.033, -7.166], [-8.012, -4.024, -7.092], [-8.005, -8.045, -7.063], [-8.003, -0.011, -7.04], [-3.946, -7.951, -7.045], [-8.008, -6.024, -5.659], [-8.008, -2.025, -5.651], [-4.005, -5.955, -5.653], [-4.018, -2.009, -5.713], [-8.012, -10.06, -5.676], [-3.993, -10.001, -5.668], [-6.015, -10.024, -4.253], [-6.015, -6.015, -4.253], [-10.024, -10.024, -4.253], [-10.024, -6.015, -4.253], [-2.005, -2.005, -4.253], [-6.015, -2.005, -4.253], [-6.015, -8.019, -2.835], [-6.015, -4.01, -2.835], [-10.024, -8.019, -2.835], [-2.005, -4.01, -2.835], [-2.005, 0.0, -2.835], [-6.015, 0.0, -2.835], [-4.01, -12.029, -1.418], [-4.01, -8.019, -1.418], [-8.019, -12.029, -1.418], [-8.019, -8.019, -1.418], [-8.019, -4.01, -1.418], [-4.01, -4.01, -1.418], [-4.01, -10.024, 0.0], [-4.01, -6.015, 0.0], [-8.019, -10.024, 0.0], [-8.019, -6.015, 0.0], [-8.019, -2.005, 0.0], [-4.01, -2.005, 0.0], [-6.015, -2.005, 1.418], [-10.024, -10.024, 1.418], [-2.005, -2.005, 1.418], [-6.015, -10.024, 1.418], [-6.015, -6.015, 1.418], [-2.005, -6.015, 1.418], [-10.024, -12.029, 2.835], [-10.024, -8.019, 2.835], [-6.015, -12.029, 2.835], [-6.015, -8.019, 2.835], [-6.015, -4.01, 2.835], [-2.005, -4.01, 2.835], [-4.01, -4.01, 4.253], [-8.019, -12.029, 4.253], [-8.019, -4.01, 4.253], [-4.01, -12.029, 4.253], [-4.01, -8.019, 4.253], [-8.019, -8.019, 4.253], [-4.02, -2.01, 5.647], [-8.017, -10.011, 5.713], [-8.023, -2.016, 5.672], [-3.998, -10.012, 5.681], [-3.986, -6.014, 5.689], [-7.974, -6.021, 5.655], [-9.954, -6.051, 7.064], [-2.031, -2.094, 7.057], [-6.003, -2.056, 7.07], [-5.979, -9.96, 7.118], [-10.042, -9.965, 7.14], [-6.0, -6.028, 7.116], [-2.054, -0.045, 8.404], [-6.02, -0.028, 8.464], [-2.003, -4.082, 8.501], [-6.016, -3.995, 8.558], [-5.909, -7.987, 8.623], [-9.962, -7.957, 8.612], [-0.051, -0.168, 9.924], [-8.036, -11.804, 9.946], [-3.978, -4.347, 9.989], [-8.052, -3.694, 9.963], [-7.927, -8.163, 10.063], [-3.912, -7.461, 10.112], [-4.474, -9.986, 10.94], [-3.162, -2.443, 11.465], [-9.871, -7.072, 11.716], [-7.509, -10.078, 11.589], [-8.559, -1.939, 11.631], [-5.787, -3.055, 11.622], [-9.925, -9.612, 11.954], [-4.513, -5.81, 11.954], [-1.797, -4.321, 12.302], [-7.353, -5.103, 11.991], [-5.82, -11.827, 12.373], [-4.384, -0.553, 12.343], [-11.097, -11.742, 12.486], [-7.161, -7.478, 12.411], [-4.852, -8.305, 12.661], [-3.881, -2.949, 13.853], [-2.693, -8.037, 14.231], [-6.305, -1.714, 13.794], [-9.138, -10.549, 14.144], [-8.685, -5.892, 14.172], [-6.175, -10.029, 14.126], [-3.257, -5.386, 14.229], [-6.363, -4.281, 14.091], [-0.766, -0.817, 14.365], [-8.82, -3.363, 14.487], [-3.655, -10.477, 14.7], [-5.26, -6.912, 14.641], [-8.194, -8.326, 14.62], [-3.407, -0.533, 14.708], [-2.151, -4.639, 16.355], [-6.133, -2.278, 16.216], [-4.86, -9.119, 16.472], [-10.21, -9.48, 16.623], [-4.8, -4.817, 16.398], [-7.477, -4.685, 16.565], [-3.471, -2.256, 16.535], [-11.481, -11.905, 16.67], [-8.928, -7.06, 16.628], [-6.087, -11.741, 16.62], [-7.496, -9.421, 16.642], [-8.833, -11.878, 16.612], [-0.802, -2.238, 16.668], [-3.436, -7.052, 16.806], [-6.345, -6.974, 16.957], [-0.814, -0.661, 18.946], [-3.472, -0.678, 18.881], [-2.156, -3.094, 18.858], [-6.158, -0.715, 18.884], [-4.834, -3.09, 18.752], [-3.481, -5.477, 18.797], [-7.477, -3.061, 18.862], [-6.157, -5.453, 18.914], [-4.848, -7.873, 18.916], [-8.838, -5.468, 18.863], [-7.535, -7.898, 18.98], [-6.163, -10.282, 18.948], [-10.19, -7.911, 18.935], [-8.848, -10.323, 18.939], [-3.518, -10.294, 18.902], [-2.152, -1.521, 21.173], [-4.812, -1.549, 21.134], [-3.484, -3.933, 21.131], [-7.467, -1.51, 21.237], [-6.169, -3.874, 21.173], [-4.825, -6.305, 21.205], [-8.823, -3.931, 21.164], [-7.489, -6.324, 21.232], [-6.19, -8.734, 21.269], [-2.128, -6.324, 21.182], [-8.847, -8.75, 21.292], [-7.529, -11.135, 21.255], [-3.513, -8.737, 21.196], [-10.202, -11.164, 21.196], [-4.84, -11.157, 21.269]]}}, {"contact_face": "(110)", "contact_strains_percent": [2.6, -3.3], "area_angstrom2": 96.5, "formula": "As52Ga48Pd81", "electron_barrier_eV": 0.64, "hole_barrier_eV": 0.58, "interface_energy_J_per_m2": -1.13, "depth_of_the_deepest_atom_whose_bonding_differs_from_the_bulks_angstrom": 5.6, "k_mesh": [4, 2, 1], "largest_force_eV_per_angstrom": 0.063, "relaxation_settled": true, "thickest_mixed_layer_angstrom": 6.1, "contact_atoms": 81, "contact_atoms_over_3.6_angstrom_from_the_semiconductors": 8, "structure_from_the_learned_potential": {"lattice_angstrom": [[8.019, 0.0, 0.0], [0.0, 12.029, 0.0], [2.688, 5.963, 35.125]], "species": ["As", "As", "As", "Pd", "Pd", "Pd", "Pd", "Pd", "As", "As", "Ga", "Pd", "Pd", "Pd", "Pd", "Pd", "Pd", "Pd", "Pd", "Pd", "As", "Ga", "Ga", "Ga", "Pd", "Ga", "Pd", "Pd", "Ga", "Pd", "Pd", "Pd", "Pd", "Pd", "Pd", "Pd", "As", "As", "Pd", "As", "As", "As", "As", "Ga", "Ga", "Ga", "Ga", "Ga", "Ga", "As", "As", "As", "As", "As", "As", "Ga", "Ga", "Ga", "Ga", "Ga", "Ga", "As", "As", "As", "As", "As", "As", "Ga", "Ga", "Ga", "Ga", "Ga", "Ga", "As", "As", "As", "As", "As", "As", "Ga", "Ga", "Ga", "Ga", "Ga", "Ga", "As", "As", "As", "As", "As", "As", "Ga", "Ga", "Ga", "Ga", "Ga", "Ga", "As", "As", "As", "As", "As", "As", "Ga", "Ga", "Ga", "Ga", "Ga", "Ga", "Pd", "As", "As", "As", "As", "As", "Pd", "As", "Pd", "Pd", "Pd", "Pd", "Pd", "Pd", "Pd", "Pd", "Ga", "Pd", "Ga", "Pd", "Ga", "Pd", "As", "Pd", "Ga", "Ga", "As", "Pd", "Pd", "Pd", "Pd", "Pd", "Pd", "Ga", "As", "As", "Pd", "Pd", "Pd", "Pd", "Pd", "Pd", "Pd", "Pd", "Pd", "Pd", "Pd", "Pd", "Pd", "Pd", "Pd", "Pd", "Pd", "Pd", "Pd", "Pd", "Pd", "Pd", "Pd", "Pd", "Pd", "Pd", "Pd", "Pd", "Pd", "Pd", "Pd", "Pd", "Pd", "Pd", "Pd", "Pd"], "cartesian_positions_angstrom": [[5.825, 2.134, -15.209], [4.785, 5.572, -15.184], [1.246, 3.664, -15.026], [2.716, 10.413, -14.446], [2.243, 1.478, -14.39], [3.792, 7.747, -14.478], [7.413, 9.312, -14.338], [0.345, 5.895, -14.141], [5.021, 10.849, -14.029], [1.428, 8.056, -13.804], [0.567, 11.734, -13.774], [2.984, 4.991, -13.364], [5.64, 3.986, -13.58], [4.952, 1.19, -13.154], [6.096, 7.042, -12.953], [0.798, 3.188, -12.471], [4.306, 9.274, -12.209], [2.489, 0.19, -12.035], [6.666, 11.159, -12.3], [1.282, 9.744, -12.04], [3.902, 6.779, -11.852], [3.311, 2.747, -12.106], [7.281, 5.047, -11.95], [7.04, 8.776, -11.432], [0.837, 6.993, -11.517], [7.157, 1.501, -11.629], [2.901, 4.826, -10.617], [5.481, 3.332, -10.951], [3.075, 10.497, -10.293], [4.809, 0.658, -10.47], [1.941, 1.999, -10.06], [5.68, 5.995, -10.194], [3.47, 8.05, -9.656], [0.293, 11.628, -10.218], [5.614, 10.108, -9.873], [0.263, 4.929, -9.594], [1.294, 7.163, -9.122], [2.157, 3.766, -8.494], [7.269, 2.043, -9.165], [5.949, 7.995, -8.737], [2.123, 0.1, -8.539], [5.951, 4.08, -8.626], [6.098, 12.006, -8.458], [4.003, 8.072, -7.194], [7.898, 7.936, -7.173], [4.087, 4.072, -7.015], [0.041, 3.998, -7.108], [0.125, 12.0, -7.074], [4.084, 0.047, -7.04], [4.028, 2.043, -5.646], [3.995, 6.104, -5.698], [3.995, 10.022, -5.698], [8.031, 1.993, -5.675], [8.005, 5.988, -5.678], [8.034, 9.955, -5.728], [6.015, 10.024, -4.253], [6.015, 2.005, -4.253], [6.015, 6.015, -4.253], [2.005, 10.024, -4.253], [2.005, 2.005, -4.253], [2.005, 6.015, -4.253], [6.015, 0.0, -2.835], [6.015, 4.01, -2.835], [6.015, 8.019, -2.835], [2.005, 12.029, -2.835], [2.005, 4.01, -2.835], [2.005, 8.019, -2.835], [0.0, 8.019, -1.418], [0.0, 0.0, -1.418], [0.0, 4.01, -1.418], [4.01, 8.019, -1.418], [4.01, 0.0, -1.418], [4.01, 4.01, -1.418], [0.0, 10.024, 0.0], [0.0, 2.005, 0.0], [0.0, 6.015, 0.0], [4.01, 10.024, 0.0], [4.01, 2.005, 0.0], [4.01, 6.015, 0.0], [2.005, 6.015, 1.418], [2.005, 10.024, 1.418], [2.005, 2.005, 1.418], [6.015, 6.015, 1.418], [6.015, 10.024, 1.418], [6.015, 2.005, 1.418], [2.005, 8.019, 2.835], [2.005, 12.029, 2.835], [2.005, 4.01, 2.835], [6.015, 8.019, 2.835], [6.015, 12.029, 2.835], [6.015, 4.01, 2.835], [4.01, 4.01, 4.253], [4.01, 8.019, 4.253], [4.01, 0.0, 4.253], [8.019, 4.01, 4.253], [8.019, 8.019, 4.253], [8.019, 0.0, 4.253], [4.116, 6.024, 5.697], [4.077, 10.013, 5.699], [3.89, 2.03, 5.681], [8.129, 5.979, 5.713], [8.079, 10.022, 5.681], [7.862, 2.001, 5.644], [2.061, 10.16, 7.106], [5.854, 1.874, 7.112], [6.12, 10.067, 7.128], [1.843, 2.324, 7.015], [6.11, 6.003, 7.134], [2.226, 6.18, 7.203], [0.703, 4.421, 7.897], [1.557, 0.299, 8.387], [6.412, 8.008, 8.56], [6.088, 3.899, 8.489], [5.761, -0.085, 8.638], [2.176, 8.214, 8.711], [0.365, 6.766, 9.508], [2.113, 3.552, 9.592], [3.313, 10.871, 9.394], [2.882, 5.795, 10.256], [7.756, 0.555, 9.996], [4.336, 8.247, 9.816], [5.822, 5.848, 10.143], [7.648, 3.674, 10.398], [2.399, 1.286, 10.592], [4.512, 3.349, 10.342], [5.327, 10.347, 10.725], [6.794, 8.347, 11.209], [1.356, 10.872, 11.084], [1.982, 8.346, 11.313], [0.99, 5.85, 11.896], [3.688, 11.472, 12.181], [6.889, 1.773, 12.011], [7.099, 10.984, 12.218], [4.577, 7.01, 11.985], [5.8, 4.391, 12.23], [2.272, 2.768, 12.524], [3.419, 4.908, 12.982], [0.887, 0.856, 13.191], [0.079, 3.71, 13.18], [4.564, 2.14, 13.015], [6.99, 6.376, 13.211], [1.6, 10.197, 13.43], [6.263, 8.91, 13.64], [2.474, 7.902, 13.798], [5.284, -0.175, 13.979], [4.687, 6.989, 14.522], [4.03, 9.726, 14.669], [1.343, 5.749, 14.611], [6.693, 1.694, 14.728], [5.681, 4.312, 14.703], [3.026, 0.345, 14.809], [7.465, 10.99, 14.897], [0.302, 8.289, 14.834], [2.24, 3.013, 14.869], [0.819, 1.04, 16.225], [5.246, 11.701, 16.365], [1.75, 10.355, 16.217], [-0.08, 3.718, 16.135], [4.444, 2.345, 16.215], [6.981, 6.291, 16.123], [3.518, 5.038, 16.178], [6.106, 8.948, 16.237], [2.662, 7.688, 16.257], [6.645, 1.702, 17.681], [2.984, 0.323, 17.645], [7.563, 11.073, 17.609], [5.727, 4.344, 17.626], [2.113, 3.036, 17.594], [4.875, 6.994, 17.69], [1.218, 5.675, 17.572], [3.961, 9.653, 17.66], [0.363, 8.308, 17.546], [4.272, 2.338, 18.974], [1.012, 1.132, 19.261], [5.168, 11.727, 19.113], [3.409, 4.995, 18.975], [-0.07, 3.656, 19.044], [2.665, 7.561, 19.156], [7.018, 6.293, 19.201], [1.702, 10.293, 19.13], [6.341, 9.173, 19.208]]}, "structure_relaxed_in_r2scan": {"lattice_angstrom": [[8.019, 0.0, 0.0], [0.0, 12.029, 0.0], [2.751, 5.982, 35.148]], "species": ["As", "As", "As", "Pd", "Pd", "Pd", "Pd", "Pd", "As", "As", "Ga", "Pd", "Pd", "Pd", "Pd", "Pd", "Pd", "Pd", "Pd", "Pd", "As", "Ga", "Ga", "Ga", "Pd", "Ga", "Pd", "Pd", "Ga", "Pd", "Pd", "Pd", "Pd", "Pd", "Pd", "Pd", "As", "As", "Pd", "As", "As", "As", "As", "Ga", "Ga", "Ga", "Ga", "Ga", "Ga", "As", "As", "As", "As", "As", "As", "Ga", "Ga", "Ga", "Ga", "Ga", "Ga", "As", "As", "As", "As", "As", "As", "Ga", "Ga", "Ga", "Ga", "Ga", "Ga", "As", "As", "As", "As", "As", "As", "Ga", "Ga", "Ga", "Ga", "Ga", "Ga", "As", "As", "As", "As", "As", "As", "Ga", "Ga", "Ga", "Ga", "Ga", "Ga", "As", "As", "As", "As", "As", "As", "Ga", "Ga", "Ga", "Ga", "Ga", "Ga", "Pd", "As", "As", "As", "As", "As", "Pd", "As", "Pd", "Pd", "Pd", "Pd", "Pd", "Pd", "Pd", "Pd", "Ga", "Pd", "Ga", "Pd", "Ga", "Pd", "As", "Pd", "Ga", "Ga", "As", "Pd", "Pd", "Pd", "Pd", "Pd", "Pd", "Ga", "As", "As", "Pd", "Pd", "Pd", "Pd", "Pd", "Pd", "Pd", "Pd", "Pd", "Pd", "Pd", "Pd", "Pd", "Pd", "Pd", "Pd", "Pd", "Pd", "Pd", "Pd", "Pd", "Pd", "Pd", "Pd", "Pd", "Pd", "Pd", "Pd", "Pd", "Pd", "Pd", "Pd", "Pd", "Pd", "Pd", "Pd"], "cartesian_positions_angstrom": [[5.767, 2.144, -15.184], [4.736, 5.653, -15.151], [1.253, 3.643, -14.975], [2.733, 10.522, -14.461], [2.324, 1.511, -14.265], [3.871, 7.894, -14.552], [7.483, 9.361, -14.424], [0.21, 5.899, -14.222], [5.091, 10.754, -13.924], [1.498, 7.948, -13.801], [0.502, 11.738, -13.908], [2.832, 5.556, -13.223], [5.109, 3.901, -13.562], [5.096, 1.103, -13.112], [6.225, 7.464, -12.792], [1.008, 3.4, -12.427], [4.093, 9.317, -12.18], [1.863, 0.35, -11.896], [6.769, 11.118, -12.196], [1.277, 9.727, -12.149], [4.128, 6.865, -11.681], [3.407, 2.62, -11.997], [7.087, 5.039, -12.174], [7.29, 8.884, -10.916], [0.754, 6.975, -11.574], [7.511, 1.451, -11.604], [3.144, 4.793, -10.593], [5.75, 3.183, -11.026], [2.845, 10.506, -10.293], [4.428, 0.603, -10.506], [1.93, 2.191, -9.968], [5.833, 5.929, -10.173], [3.4, 8.071, -9.598], [0.177, 11.336, -9.847], [5.413, 10.088, -9.834], [0.374, 4.839, -9.818], [1.247, 7.124, -9.161], [2.155, 3.936, -8.396], [7.342, 1.98, -9.08], [5.923, 7.95, -8.684], [2.216, 0.217, -8.569], [5.988, 4.02, -8.633], [5.95, 12.084, -8.593], [3.947, 8.03, -7.185], [7.905, 7.924, -7.206], [4.143, 4.049, -7.021], [0.014, 4.014, -7.124], [0.086, 11.998, -7.197], [4.098, 0.023, -6.976], [4.025, 2.042, -5.622], [4.005, 6.073, -5.676], [3.994, 9.991, -5.677], [8.028, 1.971, -5.701], [8.002, 6.002, -5.671], [8.034, 9.968, -5.766], [6.015, 10.024, -4.253], [6.015, 2.005, -4.253], [6.015, 6.015, -4.253], [2.005, 10.024, -4.253], [2.005, 2.005, -4.253], [2.005, 6.015, -4.253], [6.015, 0.0, -2.835], [6.015, 4.01, -2.835], [6.015, 8.019, -2.835], [2.005, 12.029, -2.835], [2.005, 4.01, -2.835], [2.005, 8.019, -2.835], [0.0, 8.019, -1.418], [0.0, 0.0, -1.418], [0.0, 4.01, -1.418], [4.01, 8.019, -1.418], [4.01, 0.0, -1.418], [4.01, 4.01, -1.418], [0.0, 10.024, 0.0], [0.0, 2.005, 0.0], [0.0, 6.015, 0.0], [4.01, 10.024, 0.0], [4.01, 2.005, 0.0], [4.01, 6.015, 0.0], [2.005, 6.015, 1.418], [2.005, 10.024, 1.418], [2.005, 2.005, 1.418], [6.015, 6.015, 1.418], [6.015, 10.024, 1.418], [6.015, 2.005, 1.418], [2.005, 8.019, 2.835], [2.005, 12.029, 2.835], [2.005, 4.01, 2.835], [6.015, 8.019, 2.835], [6.015, 12.029, 2.835], [6.015, 4.01, 2.835], [4.01, 4.01, 4.253], [4.01, 8.019, 4.253], [4.01, 0.0, 4.253], [8.019, 4.01, 4.253], [8.019, 8.019, 4.253], [8.019, 0.0, 4.253], [4.079, 6.014, 5.665], [4.079, 10.008, 5.709], [3.874, 2.024, 5.672], [8.07, 5.98, 5.691], [8.095, 10.021, 5.68], [7.858, 2.009, 5.636], [2.073, 10.118, 7.16], [5.842, 1.88, 7.107], [6.133, 10.032, 7.142], [1.835, 2.299, 7.042], [6.047, 5.994, 7.131], [2.171, 6.189, 7.132], [0.644, 4.458, 7.896], [1.497, 0.265, 8.38], [6.412, 7.953, 8.564], [6.08, 3.9, 8.49], [5.769, -0.088, 8.611], [2.136, 8.118, 8.703], [0.328, 6.779, 9.673], [2.172, 3.63, 9.476], [3.34, 10.978, 9.405], [2.895, 5.849, 10.3], [7.728, 0.546, 10.025], [4.301, 8.302, 9.802], [5.79, 5.866, 10.2], [7.627, 3.67, 10.416], [2.272, 1.41, 10.524], [4.513, 3.385, 10.384], [5.292, 10.433, 10.804], [6.657, 8.361, 11.259], [1.409, 10.892, 11.112], [2.025, 8.352, 11.373], [1.075, 5.756, 11.983], [3.655, 11.693, 12.171], [6.89, 1.75, 12.031], [7.164, 10.893, 12.26], [4.554, 7.034, 12.022], [5.873, 4.402, 12.269], [2.338, 2.748, 12.532], [3.498, 4.887, 13.011], [0.901, 0.842, 13.211], [0.129, 3.67, 13.22], [4.622, 2.184, 13.106], [7.058, 6.394, 13.215], [1.692, 10.218, 13.456], [6.298, 8.9, 13.704], [2.53, 7.919, 13.832], [5.311, -0.207, 14.011], [4.749, 6.987, 14.545], [4.062, 9.739, 14.761], [1.394, 5.757, 14.621], [6.717, 1.681, 14.791], [5.761, 4.317, 14.738], [3.064, 0.36, 14.858], [7.507, 11.016, 14.94], [0.357, 8.317, 14.864], [2.295, 3.021, 14.88], [0.877, 1.055, 16.249], [5.275, 11.727, 16.413], [1.766, 10.381, 16.265], [-0.011, 3.72, 16.157], [4.477, 2.367, 16.267], [7.037, 6.322, 16.141], [3.583, 5.05, 16.172], [6.16, 8.985, 16.279], [2.702, 7.702, 16.285], [6.699, 1.74, 17.716], [3.006, 0.325, 17.721], [7.604, 11.119, 17.673], [5.805, 4.376, 17.637], [2.174, 3.046, 17.628], [4.92, 7.019, 17.709], [1.284, 5.692, 17.579], [3.953, 9.669, 17.719], [0.412, 8.303, 17.586], [4.332, 2.364, 19.027], [1.058, 1.189, 19.31], [5.209, 11.732, 19.163], [3.509, 5.028, 18.926], [0.008, 3.747, 19.067], [2.724, 7.574, 19.26], [7.078, 6.32, 19.244], [1.671, 10.236, 19.223], [6.325, 9.153, 19.145]]}}], "notes_on_the_results": {"notes": ["in cells 2 and 4 the two interfaces together are rich in the semiconductor's anions, as the search could choose among a face's endings and add atoms; a real contact with fewer to draw on could have another barrier", "the chemical potentials given are in the middle of the range that the two crystals allow; the search could add or remove atoms at those, as if from a reservoir, and the interface energy includes what that gained; had the two crystals been their only source, with pure elements left over, the same cells would give about −1.0 J/m², or less if those elements reacted in turn", "in all of its cells the two crystals have mixed, so the interface isn't abrupt: the barrier there is that of the mixed layer found, and not of the contact's own crystal and face, and the interface energy includes the heat of that reaction, as far as this thin cell and short search let it go", "the calculated gap is 0.2 to 0.4 eV narrower than the measured one"]}, "run_times": ["structure search with the learned potential PET-MAD, 8 runs (122 to 200 atoms): 625 to 1,000 s each on 16 vCPUs (AMD EPYC).", "r²SCAN relaxation in our DFT code, 3 runs (127 to 181 atoms): 173 to 791 s each on 16 vCPUs (AMD EPYC, Intel Xeon).", "r²SCAN single point in our DFT code (127 atoms): 701 s on 16 vCPUs (AMD EPYC).", "r²SCAN single point in our DFT code, 3 runs (156 to 200 atoms): 187 to 271 s each on 60 vCPUs (AMD EPYC, Intel Xeon).", "r²SCAN relaxation in our DFT code (200 atoms): 312 s on 60 vCPUs (AMD EPYC)."]}